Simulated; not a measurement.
{"formula": "Cs2TlCu2Cl6", "space_group": "C2/m", "property": "band gap", "method": {"name": "HSE06, without phonons or spin–orbit coupling", "program": "dft", "known_error": "In our tests on 44 magnetic insulators of 3d metals, HSE06 missed the measured gap, mostly an edge of absorption, by 0.7 eV on average, and was usually too wide."}, "notes": ["The least direct gap is taken within one spin.", "Spin–orbit coupling, which is left out, may narrow or close this gap.", "In our tests on 202 insulators with thallium, it took 0.15 eV off the gap in the median, and up to 1.0.", "HSE06's band edges were sought on its k-mesh, at points where the ground state's bands lie at or near their edges, and where its own levels pointed to a narrower gap. So a place that symmetry doesn't fix is usually taken from those bands, and is only rough.", "HSE06 with spin–orbit coupling isn't set up here for magnets.", "Coordinates of k are in the reciprocal axes of the conventional cell.", "The remaining notes are on the crystal's structure and ground state.", "r²SCAN binds monovalent Cu in halides too weakly against divalent Cu and the metal, by 0.3 to 0.5 eV for each Cu atom in our tests against measurement. So it makes the real CuCl, CuBr and CuI unstable, and halides with less Cu too stable.", "Without a U, r²SCAN+rVV10 can turn an insulating oxide or halide with moments into a metal.", "r²SCAN+rVV10 can give a metal moments that are too large, or that the real one lacks, and can choose the wrong order."], "caution": "The crystal's structure or ground state is in some doubt; see the notes after the results.", "structure": {"cell": {"a": 13.048, "b": 7.323, "c": 8.036, "beta": 115.95}, "sites": [["Cs", "4i", 0.2177, 0, 0.7132], ["Tl", "2a", 0, 0, 0], ["Cu", "4i", 0.4508, 0, 0.3098], ["Cl", "4i", 0.2645, 0, 0.1841], ["Cl", "8j", 0.0554, 0.2597, 0.3268]], "relaxed_in": "r²SCAN+rVV10", "starting_structure": "a calculated one from the Alexandria database"}, "values": {"band_gap_eV": 0.14, "gap_type": "indirect", "valence_top_at": "zone-boundary point k = (0, 0, 0.5)", "conduction_bottom_at": "zone-boundary point k = (0.5, 0.5, 0)", "least_direct_gap_eV": 0.27, "least_direct_gap_at": "near k = (0, 0.5, 0)", "band_gap_with_spin_orbit_eV": null, "sizes_of_the_largest_moments_within_atomic_spheres_μB": {"Cu": 0.34}}, "ground_state": {"method": "r²SCAN+rVV10", "program": "dft", "energy_above_hull_meV_per_atom": 59, "band_gap_eV": 0.0, "band_gap_with_spin_orbit_eV": 0.0, "magnetic_order": "ferromagnetic", "kind_of_order_is_decided_in_this_method": false}, "notes_on_the_results": {"notes": ["Both edges belong to the minority spin.", "The remaining notes are on the crystal's structure and ground state.", "The crystal's relaxation moved far from the starting structure.", "The magnetic order is undecided, since the lowest states are too close to rank with confidence.", "The ground state's Fermi level lies about 0.2 eV below a gap of about 3.1 eV, with 1 hole between them for every 11 atoms."]}, "run_times": {"this_property": ["HSE06 single point with band energies, 2 runs (11 atoms, 48 k-points, spin-polarised): 62 s (bands at 7 k-points) and 1.8 min (bands at 10 k-points) on 16 vCPUs (Intel Xeon).", "PBEsol+U single point (11 atoms, 8 k-points, spin-polarised): 5 s on 4 vCPUs (Intel Xeon).", "HSE06 single point (11 atoms, 48 k-points, spin-polarised): 71 s on 16 vCPUs (Intel Xeon).", "Together these used 64 vCPU-minutes."]}}